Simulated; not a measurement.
{"formula": "Ba3YAl2O8", "space_group": "P2/c", "property": "relaxed structure and formation energy", "method": {"name": "r²SCAN", "program": "dft", "known_error": "On oxides and halides in our tests, it missed measured formation enthalpies by 0.07 eV per atom and volumes by 1% on average. Its competing phases and elements may have used any of our builds. Put on one zero, their energies agreed within 0.13 meV per atom in nine of ten, but about one magnetic run in fifty ended in another state."}, "notes": ["A learned potential took the relaxation's first steps, and DFT finished it. No distortion of lower symmetry was looked for, except any that an order of spins or orbitals brings, so the crystal may be unstable against one.", "The hull is built from a list of measured and predicted phases of these elements, in the same method. Most of those were relaxed by a learned potential and then loosely by DFT, which in a few left the potential's cell as it was.", "In our tests the cohesive energies of 22 transition metals missed by 0.4 eV per atom on average, and a compound carries its elements' errors in proportion.", "A label such as Ba1 counts that element's sites, in the structure's order.", "The formation energy is relative to bcc Ba, hcp Y (ferromagnetic in r²SCAN, unlike the real metal; the moments lower that metal by about 40 meV per Y atom), fcc Al and O₂ molecules.", "Our list of phases has no other structure of this formula, so none was compared.", "Where the moments lie on non-metals, the gap in r²SCAN can be far narrower than a hybrid functional's.", "r²SCAN can choose the wrong magnetic order, or give one to a crystal that really has none."], "caution": "Some of these results are doubtful; see the notes after them.", "structure": {"cell": {"a": 7.449, "b": 5.87, "c": 10.195, "beta": 94}, "sites": [["Ba", "2e", 0, 0.2235, 0.25], ["Ba", "4g", 0.3308, 0.2516, 0.582], ["Y", "2f", 0.5, 0.251, 0.25], ["Al", "4g", 0.2304, 0.2489, 0.9108], ["O", "4g", 0.0026, 0.2239, 0.6331], ["O", "4g", 0.2789, 0.2526, 0.0824], ["O", "4g", 0.3292, 0.4929, 0.8465], ["O", "4g", 0.3394, 0.0106, 0.8478]], "relaxed_in": "r²SCAN", "before_relaxation": {"source": "a calculated one from the Alexandria database", "space_group": "P-3m1", "cell": {"a": 5.949, "c": 7.59}, "sites": [["Ba", "1a", 0, 0, 0], ["Ba", "2d", "1/3", "2/3", 0.3332], ["Y", "1b", 0, 0, 0.5], ["Al", "2d", "1/3", "2/3", 0.7708], ["O", "2d", "1/3", "2/3", 0.0017], ["O", "6i", 0.1734, 0.8266, 0.6825]]}}, "values": {"formation_energy_eV_per_atom": -3.154, "energy_above_hull_meV_per_atom": 64, "cohesive_energy_eV_per_atom": 6.02, "band_gap_eV": 1.21, "gap_is_direct": false, "least_direct_gap_eV": 1.25, "density_g_per_cm3": 5.1, "volume_Å3_per_atom": 15.88, "magnetic_order": "ferromagnetic", "kind_of_order_is_decided_in_this_method": false, "net_moment_μB_per_formula_unit": 1.0, "dimensions_of_bonding": 3, "is_polar": false, "nearest_neighbours_Å": {"Al–O": 1.76, "Y–O": 2.22, "Ba–O": 2.54}, "neighbours": {"Ba1": "10 O (8 at 2.79 to 3.07 and 2 at 3.46 Å) [2 more O at 3.90 Å]", "Ba2": "9 O at 2.54 to 3.05 Å [1 more O at 3.46 Å]", "Y": "6 O (2 at 2.22, 2 at 2.24 and 2 at 2.29 Å) [YO₆ octahedron, angles 86 to 96°]", "Al": "4 O (3 at 1.76 and 1 at 1.77 Å) [AlO₄ tetrahedron, angles 107 to 114°]", "O1": "1 Al at 1.77 Å and 3 Ba (1 at 2.54, 1 at 2.89 and 1 at 3.46 Å)", "O2": "1 Al at 1.76 Å, 1 Y at 2.29 Å and 3 Ba (1 at 2.79, 1 at 2.94 and 1 at 2.99 Å)", "O3 and O4": "1 Al at 1.76 Å, 1 Y at 2.22 to 2.24 Å and 4 Ba at 2.83 to 3.07 Å"}, "shortest_distances_of_other_pairs_Å": {"Ba–Al": 3.26, "Ba–Y": 3.57, "Y–Al": 3.88}, "lowest_mixture_of_other_formulas": [{"formula": "Ba6Y2Al4O15", "space_group": "P2/c", "share_of_atoms": 0.723, "formation_energy_eV_per_atom": -3.327, "structure_is_from": "the Materials Project"}, {"formula": "BaAl2O4", "space_group": "P6_3", "share_of_atoms": 0.125, "formation_energy_eV_per_atom": -3.326, "structure_is_from": "the Materials Project"}, {"formula": "BaO2", "space_group": "I4/mmm", "share_of_atoms": 0.107, "formation_energy_eV_per_atom": -2.087, "structure_is_from": "the Materials Project"}, {"formula": "Y2O3", "space_group": "Ia-3", "share_of_atoms": 0.045, "formation_energy_eV_per_atom": -3.871, "structure_is_from": "the Materials Project"}], "energy_above_that_mixture_meV_per_atom": 64}, "notes_on_the_results": {"notes": ["The crystal's relaxation began in space group P-3m1 with 14 atoms in the primitive cell, and didn't keep that symmetry.", "Through its 10 O, Ba1 shares faces with 4 Ba and 2 Y, edges with 4 Ba and 4 Al, and corners with 4 Ba and 2 Al. Through its 9 O, Ba2 shares faces with 3 Ba and 2 Y, edges with 3 Ba, 1 Y and 4 Al, and corners with 8 Ba and 1 Al. Through its 6 O, Y shares faces with 6 Ba, edges with 2 Ba, and corners with 6 Al. Through its 4 O, Al shares edges with 6 Ba, and corners with 2 Ba and 3 Y.", "The magnetic order is undecided, since the lowest states are too close to rank with confidence.", "The gap depends on the order: in r²SCAN and on the same k-points, another state, with opposed spins and no net moment, has a gap that is 0.07 eV wider.", "The band gap is indirect, from Γ to the zone-boundary point k = (0.5, 0, 0). Both edges of the gap belong to the minority spin. The least direct gap within one spin lies at a point near k = (0.34, 0, 0.06). Here k is in the reciprocal axes of the conventional cell."]}, "run_times": {"relaxation_and_ground_state": ["The learned potential PET-MAD, first guess at the structure, which DFT may not use (14 atoms): 12 s on 4 vCPUs (AMD EPYC).", "r²SCAN single point, 5 runs (14 atoms): from 8 s (100 k-points, light settings) to 21 s (192 k-points, spin-polarised, light settings) on 4 vCPUs (AMD EPYC), summing to 71 s.", "r²SCAN single point, 14 runs (spin-polarised): from 8 s (28 atoms, 50 k-points, light settings) to 84 s (56 atoms, 72 k-points) on 16 vCPUs, summing to 7.3 min.", "r²SCAN relaxation, 4 runs (spin-polarised): from 16 s (14 atoms, 240 k-points, 5 steps) to 3.3 min (56 atoms, 54 k-points, 12 steps) on 16 vCPUs (AMD EPYC), summing to 5.2 min.", "r²SCAN single point (14 atoms, 100 k-points, spin-polarised, light settings): 41 s on 4 vCPUs (AMD EPYC).", "r²SCAN single point with band energies, 3 runs (28 atoms, 90 k-points, spin-polarised): from 24 s (bands at 26 k-points) to 46 s (bands at 73 k-points) on 16 vCPUs (AMD EPYC), summing to 96 s.", "Together these used 3.9 vCPU-hours."]}}